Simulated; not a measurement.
{"formula": "ScFeCo", "space_group": "Imma", "property": "magnetic moments under pressure", "method": {"name": "r²SCAN, from cells of slightly less and more volume with the shape and atoms relaxed, at 0 K", "program": "dft", "known_error": "In our tests of r²SCAN on three strongly magnetic metals, the net moment's fall with pressure was within 12% of the measured one in two of them, but three times too small in YFe₂, and in 29 crystals whose d ln m/d ln V was 1 or more, another meta-GGA found no magnetic order in half, and typically differed by a factor of two in the rest."}, "notes": ["The remaining notes are on the crystal's structure and ground state.", "r²SCAN can give a metal moments that are too large, or that the real one lacks, and can choose the wrong order."], "structure": {"cell": {"a": 5.02, "b": 4.999, "c": 6.807}, "sites": [["Sc", "4e", 0, 0.25, 0.6286], ["Fe", "4c", 0.25, 0.25, 0.25], ["Co", "4a", 0, 0, 0]], "relaxed_in": "r²SCAN", "starting_structure": "a calculated one from the Open Quantum Materials Database"}, "values": {"log_moment_slope_with_log_volume": 0.89, "hydrostatic_bulk_modulus_GPa": 129}, "ground_state": {"method": "r²SCAN", "program": "dft", "energy_above_hull_meV_per_atom": 0, "magnetic_order": "ferrimagnetic"}, "notes_on_the_results": {"notes": ["With 2% less and more volume (steps of 0.02 in ln V), and the shape and atoms relaxed, in the same magnetic order, the pressure changes by +2.70 and −2.47 GPa, which is a bulk modulus of 129 GPa. Each 1% of volume changes a by 0.40%, b by 0.30% and c by 0.30%.", "The integral of the spin density's size, which is 1.86 μB per atom, changes by −1.80% when squeezed and by +1.76% when stretched, so d ln m/d ln V is 0.89. The net moment changes by −0.036 and +0.038 μB per formula unit."]}, "run_times": {"this_property": ["r²SCAN relaxation in a fixed cell, 6 runs (6 atoms, 10×10×10 k-mesh, spin-polarised): from 8 s (2 steps) to 19 s (3 steps) on 16 vCPUs (AMD EPYC), summing to 83 s."]}}